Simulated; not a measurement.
{"formula": "Li3PuCl7", "space_group": "Cm", "property": "magnetic ground state among collinear orders", "method": {"name": "r²SCAN+rVV10", "program": "dft", "known_error": "On compounds of Ce, Yb and the actinides in our tests, it told rightly whether a magnet has a net moment or is an antiferromagnet in 29 of 41, and gave moments to 30 of 43 that have no magnetic order."}, "notes": ["The moments are spins alone, and a site's is that within a sphere whose radius is about 0.4 of its atom's shortest bond.", "A label such as Cl2 counts that element's sites, in the structure's order.", "The values with spin–orbit coupling rest on a further run, with no atom moved and the spins started along c. All the others leave it out. A small change in an actinide's spin doesn't show that the coupling matters little.", "A partly filled 5f shell has several states in r²SCAN, and a calculation can end in one that is up to 0.1 eV per atom above the lowest, with another gap and another ranking of the magnetic orders.", "The moments on plutonium are the spins alone, without the orbital moment, which opposes the spin and is usually as large or larger. The real moments on plutonium, and their order, may be quite different, or they may vanish.", "r²SCAN puts the filled 5f levels of plutonium too high and the empty ones too low, so the real gap may be much wider than r²SCAN's, as it was by 1.5 to 2 eV in our tests of three dioxides."], "caution": "Some of these results are doubtful; see the notes after them.", "structure": {"cell": {"a": 12.051, "b": 7.702, "c": 8.752, "beta": 139.44}, "sites": [["Li", "2a", 0, 0, 0], ["Li", "4b", 0.0373, 0.2747, 0.6574], ["Pu", "2a", 0.5896, 0, 0.191], ["Cl", "2a", 0.4814, 0, 0.7853], ["Cl", "2a", 0.5868, 0, 0.4883], ["Cl", "2a", 0.9492, 0, 0.6721], ["Cl", "4b", 0.2428, 0.219, 0.2522], ["Cl", "4b", 0.355, 0.2461, 0.9802]], "relaxed_in": "r²SCAN+rVV10", "starting_structure": "a calculated one from the Alexandria database"}, "values": {"magnetic_order": "ferromagnetic", "kind_of_order_is_decided_in_this_method": false, "net_moment_μB_per_formula_unit": 4.0, "magnetisation_T": 0.18, "site_moments_μB": {"Pu": 3.87, "Cl2": -0.03}, "with_spin_orbit": {"sizes_of_spin_moments_μB": {"Pu": 3.69}, "net_spin_moment_μB_per_formula_unit": 3.86}, "without_it_on_the_same_k_points": {"sizes_of_spin_moments_μB": {"Pu": 3.87}, "net_spin_moment_μB_per_formula_unit": 4.0}, "list_of_orders": [{"order": "parallel spins", "energy_meV_per_magnetic_atom": 0}, {"order": "spins opposed in none of the Pu–Pu pairs at 6.90 Å and all at 7.15 Å", "energy_meV_per_magnetic_atom": 0.1}, {"order": "spins opposed in half of the Pu–Pu pairs at 6.90 Å and half at 7.15 Å", "energy_meV_per_magnetic_atom": 0.4}, {"order": "spins opposed in all of the Pu–Pu pairs at 6.90 Å and all at 7.15 Å", "energy_meV_per_magnetic_atom": 0.7}]}, "ground_state": {"method": "r²SCAN+rVV10", "program": "dft", "energy_above_hull_meV_per_atom": 59}, "notes_on_the_results": {"notes": ["A run with spin–orbit coupling can settle in several states, so it was started both afresh and from the saved density of a run without the coupling. The start from the density gives the values with the coupling, since it ended 24 meV per Pu atom below the fresh start, which had a gap of 0.99 eV. These starts can't rule out a still lower state. Each run that read the density was on the DFT code, and its time includes a repeat of the run that saved it.", "By their coarse meshes of k-points, the list's energies can be several meV off.", "The lowest orders that were compared lie within 1 meV per magnetic atom of each other, so in this method the crystal would order only below about 10 K, if at all, unless other pairs of spins couple more strongly.", "The crystal's relaxation moved far from the starting structure.", "The magnetic order is undecided, since the lowest states are too close to rank with confidence. One of them has opposed spins and no net moment, and the values are for another.", "This is the lowest state found from nine collinear starts. The list's distances and energies, per Pu, are from rougher runs with fewer k-points, on the structure relaxed from parallel spins. With the full k-points, and relaxed only where that promised a gain, the best other state lies 0.1 meV per Pu higher. The gap depends on the order: in r²SCAN+rVV10 and on the same k-points, another state, with opposed spins and no net moment, has a gap that is 0.08 eV wider. In the rougher runs, an opposed order at +0.7 meV per Pu has a gap in r²SCAN+rVV10 that is 0.17 eV wider than parallel spins'. The list leaves out further states, from +0.7 up."]}}